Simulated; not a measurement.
{"formula": "SrY2O4", "space_group": "Pnma", "property": "point defect", "of": {"defect": "Mg on Y's site", "site": ["Y", "4c", 0.0769, 0.25, 0.3879]}, "method": {"name": "r²SCAN supercell at one k-point, searched from several starting structures in PBEsol, corrected for its size, and set against HSE06's band edges, with the energies of the states that are stable or nearly so from a larger supercell of 168 atoms", "program": "VASP 6.6.1, with our DFT code for the band edges and the permittivity, and pydefect 0.10.1 for the correction", "known_error": "Twenty-four acceptors' levels were 0.26 eV from measured ones on average, and mostly too deep, and localised holes were up to 0.8 eV too deep; formation energies were 0.5 eV off for Schottky and Frenkel pairs, nearly all in halides, and a like calculation of neutral oxygen vacancies was 0.8 eV off; those tests had no larger supercell, with which 21 acceptors' error fell from 0.22 to 0.16 eV."}, "notes": ["The remaining notes are on the crystal's structure and ground state.", "The gap in r²SCAN is typically 20 to 30% too narrow, by our tests."], "caution": "Some of these results are doubtful; see the notes after them.", "values": {"host_band_gap_eV": 5.31, "stable_charges": [1, 0, -1], "transition_levels": [{"charges": "+1/0", "above_valence_band_eV": null, "below_conduction_band_eV": null}, {"charges": "0/-1", "above_valence_band_eV": 1.09, "below_conduction_band_eV": 4.21, "kind": "hole localised at the defect"}], "formation_energy_with_fermi_level_at_valence_band_top_eV": {"+1": 1.22, "0": 1.89, "-1": 2.98}, "formation_energy_with_fermi_level_in_mid_gap_eV": 0.33, "growth_for_these_energies": {"favours_the_defect": "most", "chemical_potentials_from_elements_at_0_K_eV": {"Mg": -4.85, "Y": -8.07}, "in_equilibrium_with": ["O₂ gas at 1000 K and 1 bar", "solid SrO from the Materials Project", "solid MgO from the Materials Project"]}, "unpaired_electrons": {"+1": 0, "0": 1, "-1": 0}, "capture_of_a_carrier": {"charge_before": 0, "captures": "electron", "zero_phonon_line_eV": 4.21, "relaxation_energy_eV": 1.18, "mean_phonon_energy_meV": 45, "huang_rhys_factor": 26.1, "classical_barrier_to_nonradiative_capture_eV": 1.96, "emission_peak_if_radiative_eV": 3.04, "emission_width_at_300_K_eV": 0.65}}, "structure": {"cell": {"a": 10.072, "b": 3.409, "c": 11.92}, "sites": [["Sr", "4c", 0.2472, 0.25, 0.1496], ["Y", "4c", 0.0769, 0.25, 0.3879], ["Y", "4c", 0.0771, 0.25, 0.8895], ["O", "4c", 0.075, 0.25, 0.5773], ["O", "4c", 0.2886, 0.25, 0.8249], ["O", "4c", 0.3742, 0.25, 0.5199], ["O", "4c", 0.4853, 0.25, 0.2839]], "relaxed_in": "r²SCAN", "starting_structure": "a measured one from the Crystallography Open Database"}, "ground_state": {"method": "r²SCAN", "program": "our DFT code", "energy_above_hull_meV_per_atom": 0, "magnetic_order": "none"}, "notes_on_the_results": {"notes": ["Charges from +1 to −1 were calculated, in a supercell of 84 atoms whose images lie 10.1 Å apart. There, at one mean-value k-point, away from Γ, VASP relaxed 43 defect structures with PBEsol, and then, with r²SCAN, the best at each charge that the defect held. A relaxation stops, often at its first step in the second functional, once it is predicted to gain under 4 meV more in the first or 8 meV in the second, and that gain is counted. One that runs out of steps may have up to 50 meV left. The size correction (after Kumagai and Oba) uses a static permittivity of 17 to 22 by axis. Each of two sites of Y had its own search through the charges. The numbers here are for the site Y1, on which the defect costs least in r²SCAN, to within 0.05 eV, at a charge of 0.", "Aligned by the mean electrostatic potential, HSE06's valence-band top lies 0.75 eV below r²SCAN's, and its conduction-band bottom 0.27 eV above r²SCAN's, whose gap is 4.29 eV with the supercell's settings. Unless it is said below, a deep level stays put while those edges move, so its depth changes by that edge's shift.", "With r²SCAN, VASP also relaxed the states that are stable or nearly so in a larger supercell, of 168 atoms whose images lie 14.4 Å apart, and corrected them likewise. That changed their energies by −0.02 eV at +1, −0.04 eV at 0 with the hole trapped and −0.04 eV at −1. The results include those changes, while the structures, the relaxation that follows a capture and any other state's energy are the first cell's. Counting from the valence-band top, the first cell alone gave (+1/0) unsettled at 0.69 eV; (0/−1) at 1.09 eV.", "The level (+1/0) isn't settled, since if the localised hole comes out too deep, it comes out too near the valence band. The crossing (+1/−1) doesn't depend on that, and lies 0.88 eV above the valence-band top. At the level (0/−1) the hole is localised on a single O (one with 1 Mg, 2 Sr and 2 Y neighbours). Its energy is taken from the orbital that it empties, in the distorted cell with that orbital filled, since r²SCAN would spread it out, and moves with the valence-band top from r²SCAN to HSE06.", "At a charge of −1, it has 6 O at 2.14 to 2.37 Å, where Y had 6 O at 2.25 to 2.33 Å. At a charge of +1, it has 6 O at 1.98 to 2.44 Å, where Y had 6 O at 2.25 to 2.33 Å, and lies 0.4 Å off the site, and 2 O atoms have moved 0.7 to 0.8 Å towards the defect's site, and two O have formed a bond of 1.55 Å. At a charge of 0 the defect has the localised hole. 72% of its orbital is on one O, with 7% on another O nearby. The first O's bond to Mg, of 2.18 Å, lengthens by 0.46 Å, its 2 bonds to Y, of 2.31 Å, lengthen by 0.05 Å, and its 2 bonds to Sr, of 2.61 Å, hardly change. The O moves 0.24 Å relative to those neighbours.", "At a charge of 0 the defect can capture an electron from the conduction-band bottom, which frees 4.21 eV. The atoms then move, by 2.9 amu^½ Å in mass-weighted distance, and give 1.18 eV to phonons, so the emission peaks at 3.04 eV. Of that relaxation, 0.35 eV is the correction for the cell's size, mostly for the ions' polarisation beyond it. The motion and its forces are only those within the cell. By the forces that set off that motion, the phonons' mean energy is 45 meV, and so the Huang–Rhys factor is 26. That makes the band 0.54 eV wide at half its height in the cold, and 0.65 eV at 300 K. The two states' parabolas cross 2.0 eV up, which is the classical barrier to capture without light. Any error in HSE06's gap passes into these energies. Stiff modes rule the phonons' mean energy, so the Huang–Rhys factor is a lower bound. In our tests in GaN, this method's emission peaks were 0.15 to 0.9 eV too low.", "The levels on the other site are only for information, and are from r²SCAN's energies in the first supercell, counted from HSE06's valence-band top. On Y2 it costs 0.04 eV more in mid-gap, and has (+1/0) unsettled at 0.49 eV; (0/−1) at 1.03 eV.", "By this method a hole also traps itself in the perfect crystal, by 0.48 eV, so no more than the rest of its depth binds it to the defect.", "These numbers aren't settled, and are only for information. Counted from the valence-band top, the runs put the level (+1/0) at 0.67 eV.", "O₂ is taken as no richer than at 1000 K and 1 bar, and all else is at 0 K. With the Fermi level less than 2.33 eV below the conduction-band bottom its energy is below zero, so it would form until it had pushed the Fermi level back.", "The charge 0 is stable by only 0.21 eV, which is within this method's error, so it may not be stable at all. This Mg has no valence electron left to give once the defect's charge is −1, so at +1 the further holes are on the host's atoms. Only the nearest neighbours are listed, so longer bonds may be left out. An element's sites are numbered in the order in which the structure lists them. HSE06 often makes so wide a gap too narrow, by a few tenths of an eV or, in the widest, by over 2 eV, so levels may lie further from one edge or both than is given, and one just inside the true gap may be missed. The edges' error also passes into the formation energies of charged states, and of those with a shallow or localised carrier."]}, "run_times": {"this_property": ["Our DFT code, r²SCAN single point (28 atoms, 24 k-points): 5 s on 16 vCPUs (AMD EPYC).", "Our DFT code, HSE06 single point with band energies (28 atoms, 12 k-points, bands at 5 k-points): 2.6 min on 16 vCPUs (AMD EPYC).", "Our DFT code, r²SCAN single point with band energies (28 atoms, 48 k-points, bands at 4 k-points): 25 s on 4 vCPUs (Intel Xeon 6975P-C).", "Our DFT code, r²SCAN DFPT Γ-point phonons, permittivity and Born charges with their ground state (28 atoms, 24 k-points, further k-points of its own for the field's response): 80 s on 16 vCPUs (AMD EPYC).", "pydefect, finite-size charge corrections, 60 runs: 2 to 7 s each on 4 vCPUs, summing to 3.5 min.", "Its runs, timed or not, include those on the perfect crystal, and any on an element, but not those behind its hull of competing phases."]}}